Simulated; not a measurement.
{"formula": "Cd8Te7Se", "space_group": "F-43m", "property": "Bader charges", "method": {"name": "r²SCAN+rVV10, with Bader's analysis of the density", "program": "our DFT code", "known_error": "In our tests on over 100 crystals, our DFT code's and VASP's mean charges of an element differed by 0.01 e in the median, and by about 0.3 e at most, in perchlorates, where our DFT code's match a calculation with all the electrons."}, "notes": ["Sites are numbered by element in the order of the structure's list, and are given only where an element's atoms differ by 0.05 e or more.", "A Bader charge is not an oxidation state: in a salt it's usually smaller, and in an alloy it also counts how the atoms share the space.", "Our own script averages the atoms' charges, and gives any maximum of the density on a bond between two like atoms of a non-metal or metalloid to those atoms.", "The values leave out spin–orbit coupling.", "The remaining notes are on the crystal's structure and ground state.", "Without spin–orbit coupling, a narrow gap in r²SCAN+rVV10 of a compound of Sb, Te, Hg or Tl can be too wide as well as too narrow.", "With spin–orbit coupling a gap in r²SCAN+rVV10 is usually too narrow, so it needn't be nearer the real one than the gap without."], "caution": "The crystal's structure or ground state is in some doubt; see the notes after the results.", "values": {"mean_charges_e": {"Cd": 0.63, "Te": -0.61, "Se": -0.81}, "charges_of_unlike_sites_e": {"Cd1": 0.6, "Cd2": 0.67}, "mean_basin_volumes_Å3": {"Cd": 24.3, "Te": 44.2, "Se": 36.8}}, "structure": {"cell": {"a": 12.931}, "sites": [["Cd", "16e", 0.1254, 0.1254, 0.1254], ["Cd", "16e", 0.6201, 0.6201, 0.6201], ["Te", "4a", 0, 0, 0], ["Te", "24g", 0.5011, 0.25, 0.25], ["Se", "4b", 0.5, 0.5, 0.5]], "relaxed_in": "r²SCAN+rVV10", "starting_structure": "an ordered model of a disordered alloy, made by putting other elements into a structure from the Materials Project or the Crystallography Open Database and relaxing it with the learned potential PET-OMat"}, "ground_state": {"method": "r²SCAN+rVV10", "program": "our DFT code", "energy_above_hull_meV_per_atom": 7, "magnetic_order": "none"}, "notes_on_the_results": {"notes": ["The remaining notes are on the crystal's structure and ground state.", "The ground state's band edges weren't searched for again with spin–orbit coupling, so its gap with that may be too wide."]}, "run_times": {"this_property": ["Our DFT code, r²SCAN+rVV10 single point with Bader charges (16 atoms, 4×4×4 k-mesh): 68 s on 4 vCPUs (Intel Xeon)."]}}